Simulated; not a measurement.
{"formula": "K2SmBiSe4", "space_group": "P2/m", "property": "Bader charges", "method": {"name": "r²SCAN+rVV10, with Bader's analysis of the density", "program": "our DFT code", "known_error": "In our tests on ten compounds of lanthanides with 4f in the core, our DFT code's charge on the lanthanide was 0.03 to 0.08 e higher than VASP's, and no other element's differed by more."}, "notes": ["Sites are numbered by element in the order of the structure's list, and are given only where an element's atoms differ by 0.05 e or more.", "A Bader charge is not an oxidation state: in a salt it's usually smaller, and in an alloy it also counts how the atoms share the space.", "Our own script averages the atoms' charges, and gives any maximum of the density on a bond between two like atoms of a non-metal or metalloid to those atoms.", "The values leave out spin–orbit coupling.", "The remaining notes are on the crystal's structure and ground state.", "Sm is calculated as trivalent, with its 4f electrons held in the core, so their moment and levels are left out. Its PAW file is pslibrary's, regenerated with an added f projector that was set by agreement with VASP.", "Sm's empty 4f level may really lie below the conduction band, and narrow the gap.", "Without spin–orbit coupling, the gap in r²SCAN+rVV10 of a compound of Pb, Bi or Po can be far wider than the real one, as it is in PbTe and Bi₂Te₃.", "With spin–orbit coupling a gap in r²SCAN+rVV10 is usually too narrow, so it needn't be nearer the real one than the gap without.", "The ground state's values with spin–orbit coupling are our DFT code's without it, plus the changes that VASP finds in r²SCAN, since our DFT code can't add it with our PAW files that hold 4f electrons in the core."], "caution": "The crystal's structure or ground state is in some doubt; see the notes after the results.", "values": {"mean_charges_e": {"K": 0.8, "Sm": 1.88, "Bi": 1.21, "Se": -1.17}, "charges_of_unlike_sites_e": {"Se1": -1.23, "Se2": -1.11}, "mean_basin_volumes_Å3": {"K": 21.4, "Sm": 18.8, "Bi": 23.8, "Se": 38.3}}, "structure": {"cell": {"a": 7.398, "b": 4.255, "c": 7.961, "beta": 107.9}, "sites": [["K", "1a", 0, 0, 0], ["K", "1e", 0.5, 0.5, 0], ["Sm", "1f", 0, 0.5, 0.5], ["Bi", "1g", 0.5, 0, 0.5], ["Se", "2m", 0.2354, 0, 0.7125], ["Se", "2n", 0.2595, 0.5, 0.2855]], "relaxed_in": "r²SCAN+rVV10", "starting_structure": "a calculated one from the Alexandria database"}, "ground_state": {"method": "r²SCAN+rVV10", "program": "our DFT code", "energy_above_hull_meV_per_atom": 0, "magnetic_order_without_4f_moments": "none"}, "notes_on_the_results": {"notes": ["The remaining notes are on the crystal's structure and ground state.", "The ground state's band edges weren't searched for again with spin–orbit coupling, so its gap with that may be too wide."]}, "run_times": {"this_property": ["Our DFT code, r²SCAN+rVV10 single point with Bader charges (8 atoms, 168 k-points): 40 s on 4 vCPUs (Intel Xeon)."]}}